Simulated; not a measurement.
{"formula": "Ag2InGa2", "space_group": "P6_3/mmc", "property": "optical response and colour of a metal", "method": {"name": "r²SCAN", "program": "dft", "known_error": "In our tests on 21 metals, its reflectance near 633 nm missed the measured one by 4 percentage points in the median, but by 19 to 28 in copper, TiN and AuAl₂, and in an earlier test by 38 in VN."}, "notes": ["The spectrum is that of independent particles, without local fields or spin–orbit coupling. The free electrons' damping isn't calculated, but taken as 0.1 eV. The transitions between bands are smeared by 0.1 eV, and their lifetimes, which would smooth peaks and dips, are left out.", "A reflectance is a flat surface's at normal incidence, and the colour is that of its mirror reflection in daylight. They and ε are means over polarisations. The film is free-standing and has that mean ε, and the sunlight is AM1.5G. The sphere is far smaller than the wavelength, and a value for a range is a mean over photon energy.", "r²SCAN puts the filled d bands of Ag too high, so any transitions from them begin too low, in a true metal by some tenths of an eV.", "The lowest plasmon is taken as the first energy at which ε₁ rises through zero with an ε₂ under 2, or under 5 if that zero is sharp. The strongest peak of energy loss can lie far higher. Over 8 eV ε₁ often grazes zero, so the plasmon can be many eV wide, and another zero could have counted. Its energy hasn't been tested against measurement."], "structure": {"cell": {"a": 4.206, "c": 13.374}, "sites": [["Ag", "4f", "1/3", "2/3", 0.1425], ["In", "2b", 0, 0, 0.25], ["Ga", "4f", "1/3", "2/3", 0.5546]], "relaxed_in": "r²SCAN", "starting_structure": "a guess, made by putting other elements into another crystal's structure, and relaxing or resizing it with learned potentials"}, "values": {"unscreened_plasma_energy_of_free_electrons_eV": 6.86, "least_unscreened_plasma_energy_over_polarisations_eV": 5.13, "polarisation_of_plasmon_and_onset": "across c", "lowest_plasmon_eV": 10.77, "interband_onset_eV": null, "reflectance_percent": {"450 nm": 83, "550 nm": 82, "633 nm": 78, "650 nm": 78}, "permittivity_at_633_nm": {"ε1": -25, "ε2": 32}, "interband_ε2": {"0.5 eV": 68, "0.75 eV": 33, "1 eV": 31, "1.25 eV": 40, "1.5 eV": 45, "2 eV": 30, "3 eV": 6.4, "5 eV": 2.7}, "plasmonic_quality_−ε1/ε2_at_633_nm": 0.78, "colour_CIELAB": {"L*": 92, "a*": -2, "b*": -1, "C*": 2}, "sunlight_absorbed_by_an_opaque_piece_percent": 22, "daylight_through_a_10_nm_film_percent": 14, "width_of_hyperbolic_range_eV": 0.0, "absorption_of_a_small_sphere_in_water_um2_per_um3": {"400 to 700 nm": 7.6, "700 to 1350 nm": 2.8}, "mean_interband_ε2_from_800_to_2500_nm": 39}, "ground_state": {"method": "r²SCAN", "program": "dft", "energy_above_hull_meV_per_atom": 79, "magnetic_order": "none"}, "notes_on_the_results": {"notes": ["The free electrons' plasma energy is 6.86 eV (7.6 across c and 5.1 along c). The plasmon is given for light polarised across c, where the crystal conducts best. With the transitions between bands, the lowest plasmon lies at 10.77 eV, where that polarisation's ε₁ rises through zero and ε₂, with the free electrons' part, is 0.96.", "Up to 8 eV, the mean ε₂ of the transitions between bands has local peaks of 45 at 1.4 eV and 4.3 at 4.2 eV. For light polarised across c, the ε₂ of the transitions between bands is already over 1 at 0.3 eV, the lowest energy that is looked at, so no onset is given. A clear window, in which it stays under 1 just above the plasmon, is looked for only where the plasmon lies under 5 eV.", "At 633 nm, depending on the polarisation, it reflects 81% across c and 73% along c, a contrast of 8 points.", "The absorption of a small sphere of it in water has no strong, clear peak between 0.5 and 5 eV, but rises to 187 μm² per μm³ by 5 eV. The sphere's plasmon needs ε₁ near −3.5 and a small ε₂.", "From 1.04 eV to 1.68 eV, ε₁ is negative for one polarisation and positive for another. But to count as hyperbolic it has to be larger in size than ε₂ in both, and no such range is 0.05 eV wide. Within that stretch it comes nearest at 1.22 eV, where ε is −24 + 43i across c and 14 + 37i along c."]}, "run_times": {"this_property": ["r²SCAN single point with independent-particle optics (10 atoms, 400 k-points, 139 bands, k·p interpolation between the k-points): 2.3 min on 4 vCPUs (Intel Xeon)."]}}